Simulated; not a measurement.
{"formula": "Fe3O4", "space_group": "Imma", "property": "core-level binding energy in X-ray photoemission", "of": {"line": "Fe 2p3/2"}, "method": {"name": "r²SCAN+U (U = 2.5 eV on Fe) without the valence electrons' spin–orbit coupling, with a core electron taken out of one atom in a supercell of 56 atoms, and the valence electrons relaxed (ΔSCF)", "program": "our DFT code", "known_error": "We have set no line with a U against a measurement. Without one, r²SCAN's own energies in crystals with a gap were usually too high, by up to 1.3 eV for a 1s line and 3.8 for others."}, "notes": ["Counted from the valence band's top, an energy tells as much of that top as of the atom's charge, and a spectrum that is counted from the Fermi level would lie higher.", "The sites of Fe are numbered as the structure lists them, and a value without a site is the mean over its atoms.", "The energies are the calculation's own, with no measured line to set their scale. In the supercell, our DFT code's search for a lower state of the electrons was off. Satellites, vibrations and surfaces are left out.", "The remaining notes are on the crystal's structure and ground state.", "In our tests on oxides, the gap in r²SCAN with a U missed measured ones by 0.5 eV on average, and was about as often too wide as too narrow.", "r²SCAN+U can choose the wrong magnetic order, or give one to a crystal that really has none.", "With a U, an order of the d orbitals can distort a crystal far more than it really does."], "values": {"binding_energy_from_the_valence_band_top_eV": 710.53, "binding_energy_from_the_valence_band_top_by_site_eV": {"Fe1": 710.13, "Fe2": 709.54, "Fe3": 711.93}, "counted_from": "the valence band's top"}, "structure": {"cell": {"a": 5.914, "b": 5.979, "c": 8.506}, "sites": [["Fe", "4a", 0, 0, 0], ["Fe", "4c", 0.25, 0.25, 0.25], ["Fe", "4e", 0, 0.25, 0.6309], ["O", "8h", 0, 0.0041, 0.2382], ["O", "8i", 0.2358, 0.25, 0.9982]], "relaxed_in": "r²SCAN+U (U = 2.5 eV on Fe)", "starting_structure": "a measured one from the Crystallography Open Database"}, "ground_state": {"method": "r²SCAN+U", "program": "our DFT code", "energy_above_hull_meV_per_atom": 0, "magnetic_order": "ferrimagnetic"}, "notes_on_the_results": {"notes": ["The spins were started in the crystal's ferrimagnetic order. The calculated moment on Fe, if it is real, would split the line into a multiplet. The hole's spin is lined up with it in the cheaper way, and only that one energy is given. Whether the hole leaves its atom in the same spin state isn't checked.", "The hole leaves the supercell charged. Our DFT code adds 0.29 eV for its periodic images, with the electrons' permittivity of 8.0 to 8.8 that it gives in PBEsol+U.", "Our DFT code warns that with the hole at Fe1, Fe2 and Fe3 the electrons may not have ended in the intended state or in the lowest, so that energy is less sure.", "In VASP's r²SCAN this hole's atom ended in another spin state.", "The remaining notes are on the crystal's structure and ground state.", "The crystal's relaxation began in space group Fd-3m with 14 atoms in the primitive cell, and didn't keep that symmetry."]}, "run_times": {"this_property": ["Our DFT code, r²SCAN+U single point (14 atoms, 64 k-points, spin-polarised): 6 s on 4 vCPUs (AMD EPYC).", "Our DFT code, PBEsol+U DFPT permittivity and Born charges with their ground state (14 atoms, 200 k-points, 480-point k-mesh for the field's response in a reduced basis, spin-polarised): 3.5 min on 32 vCPUs (AMD EPYC).", "pydefect, image-charge correction: 2 s on 4 vCPUs (Intel Xeon).", "Our DFT code, r²SCAN+U ΔSCF core-level binding energy from a ground state and a core-hole run, 3 runs (56 atoms, 16 k-points, spin-polarised): 3.3 to 23 min each on 16 vCPUs (AMD EPYC), summing to 41 min.", "Our DFT code, r²SCAN single point (14 atoms, 64 k-points, spin-polarised): 63 s on 4 vCPUs (AMD EPYC).", "Our DFT code, r²SCAN ΔSCF core-level binding energy from a ground state and a core-hole run, with its SCF unconverged (56 atoms, 36 k-points, spin-polarised): 7.0 min on 16 vCPUs (AMD EPYC).", "Together these used 15 vCPU-hours."]}}